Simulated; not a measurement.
{"formula": "TaVSi", "space_group": "P-62m", "property": "magnetocrystalline anisotropy and orbital moments", "method": {"name": "r²SCAN with spin–orbit coupling, in the projected form, by second variation, summed by tetrahedra, without the spins' canting", "program": "dft", "known_error": "On 20 ferromagnetic metals in our tests, given their measured structures and orders, it had the measured easy direction for 16 and the anisotropy constant within a factor of two for 10, but another order can reverse its sign. r²SCAN has no unique form for spins that can tilt. On 60 random magnets with small cells, in the DFT code but with smearing, older PAW data and coarser k-meshes, the spin–orbit part in its multicollinear form, which we trust less, differed from the projected form's by a median of 21%, and had the other sign for 6."}, "notes": ["With so heavy an element, second variation can be a third off a self-consistent result.", "The anisotropy is for 0 K, and includes the dipolar energy. We haven't tested the orbital moments against measurements.", "The remaining notes are on the crystal's structure and ground state.", "r²SCAN can give a metal moments that are too large, or that the real one lacks, and can choose the wrong order."], "caution": "The crystal's structure or ground state is in some doubt; see the notes after the results.", "values": {"anisotropy_constant_MJ_per_m3": -4.29, "anisotropy_energy_meV_per_magnetic_atom": -1.2, "easy_plane_at_right_angles_to": "c", "direction_is_clear_of_the_k_point_error": true, "field_that_turns_it_out_of_the_plane_T": 33, "spin_magnetisation_T": 0.33, "orbital_moments_μB": {"spins along c": {"Ta": -0.01, "V": -0.018}, "spins along a": {"Ta": -0.014, "V": -0.027}}}, "structure": {"cell": {"a": 6.69, "c": 3.406}, "sites": [["Ta", "3f", 0.4074, 0, 0], ["V", "3g", 0.7456, 0, 0.5], ["Si", "1a", 0, 0, 0], ["Si", "2d", "1/3", "2/3", 0.5]], "relaxed_in": "r²SCAN", "starting_structure": "a calculated one from the Alexandria database"}, "ground_state": {"method": "r²SCAN", "program": "dft", "energy_above_hull_meV_per_atom": 58, "magnetic_order": "ferromagnetic"}, "notes_on_the_results": {"notes": ["Spin–orbit coupling is added to the collinear state by second variation. In r²SCAN the spin moments within atomic spheres are Ta −0.12, V 1.16 μB.", "The spins lie in the plane at right angles to c. Along c they cost 1.18 meV per magnetic atom more, so K = −4.29 MJ/m³, to within about 0.10 from the k-points and how they are summed.", "In meV per magnetic atom, the energy along a less that along c is made of −1.15 from spin–orbit coupling in second variation with smearing, −0.02 from removing the smearing and +0.00 from the dipolar fields between the atoms (without a sample's shape). Half the change in each element's spin–orbit energy is Ta −0.88, V −0.25, Si −0.01. That splits what two elements cause together equally between them, and would add up to the first part if second order were exact.", "Orbital moments are means over a site's atoms, projected on orthogonalised (Löwdin) atomic orbitals, in second variation, and positive where parallel to the atom's spin.", "As a magnet it has no easy axis, and so no magnetic hardness.", "The dipolar part is summed over the spin density of the run without spin–orbit coupling. It leaves out each atom's field on itself, taking an atom to be all the points that lie nearest to it.", "In its projected form, r²SCAN sees the spin density only along the direction that is being tested, so a tilt of the spins away from that direction has no exchange field. Symmetry lets the spins cant when they lie along some of these directions. The projected form leaves out the energy of that canting, which can exceed the whole anisotropy, and reverse its sign.", "The finest k-mesh has 3,168 points. The directions' energies are summed on it by tetrahedra, which have no smearing but converge more slowly with the k-mesh. The density, the spin and orbital moments and the elements' shares have a Gaussian smearing of 0.1 eV. The PAW data and the cutoff, of 429 eV, are the defaults of the DFT code.", "The remaining notes are on the crystal's structure and ground state.", "The crystal lies 58 meV per atom above another structure of this formula, one from Alexandria in space group Pnma."]}, "run_times": {"this_property": ["r²SCAN single point (9 atoms, 396 k-points, spin-polarised): 20 s on 4 vCPUs (Intel Xeon).", "NumPy and SciPy, dipolar sum over the spin density: 4 s on 4 vCPUs (Intel Xeon).", "r²SCAN single point with force-theorem magnetic anisotropy, continued from the converged state (9 atoms, 396 k-points, 3,168-point k-mesh for the non-self-consistent bands, spin-polarised): 3.9 min on 4 vCPUs (Intel Xeon).", "Together these used 17 vCPU-minutes."]}}